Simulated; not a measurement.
{"formula": "La2Ni4SnAs3", "space_group": "P-4m2", "property": "relaxed structure and formation energy", "method": {"name": "r²SCAN", "program": "dft", "known_error": "On compounds other than oxides and halides in our tests, it missed measured formation enthalpies by 0.06 eV per atom and volumes by 1.6% on average. Its competing phases and elements may have used any of our builds. Put on one zero, their energies agreed within 0.13 meV per atom in nine of ten, but about one magnetic run in fifty ended in another state."}, "notes": ["A learned potential took the relaxation's first steps, and DFT finished it. No distortion of lower symmetry was looked for, except any that an order of spins or orbitals brings, so the crystal may be unstable against one.", "The values with spin–orbit coupling rest on a further run, with no atom moved. All the others leave it out.", "The hull is built from a list of measured and predicted phases of these elements, in the same method. Most of those were relaxed by a learned potential and then loosely by DFT, which in a few left the potential's cell as it was.", "In our tests the cohesive energies of 22 transition metals missed by 0.4 eV per atom on average, and a compound carries its elements' errors in proportion.", "The states at the Fermi level are averaged over about 0.1 eV.", "A label such as Ni1 counts that element's sites, in the structure's order.", "Our list of phases has no other structure of this formula, so none was compared.", "r²SCAN puts grey tin, the reference for Sn, about 0.1 eV per atom too far below white tin, the metal (against the real difference in Mehl et al., arXiv:2010.07168). So a metal's formation energy can be about 0.1 eV too high for each Sn atom, as our fit to measured intermetallics also finds, with a wide scatter. That changes its energy above the hull only where elemental Sn is a competing phase."], "values": {"formation_energy_eV_per_atom": -0.818, "energy_above_hull_meV_per_atom": 71, "cohesive_energy_eV_per_atom": 4.65, "band_gap_eV": 0.0, "states_at_fermi_level_per_eV_per_atom": 0.55, "unenhanced_sommerfeld_coefficient_mJ_per_K2_per_mol_of_atoms": 1.29, "density_g_per_cm3": 8.01, "volume_Å3_per_atom": 17.76, "magnetic_order": "none", "formation_energy_with_spin_orbit_eV_per_atom": -0.818, "band_gap_with_spin_orbit_eV": 0.0, "states_at_fermi_level_with_spin_orbit_per_eV_per_atom": 0.55, "dimensions_of_bonding": 3, "is_polar": false, "nearest_neighbours_Å": {"Ni–As": 2.38, "Ni–Sn": 2.51, "La–Ni": 3.13}, "neighbours": {"La": "8 Ni (4 at 3.13 and 4 at 3.27 Å), 6 As (4 at 3.19 and 2 at 3.38 Å) and 2 Sn at 3.38 Å [1 more As at 3.52 Å]", "Ni1 and Ni2": "4 As at 2.45 Å, 4 Ni at 3.00 Å and 4 La at 3.13 Å [NiAs₄ tetrahedron, angles 104 to 120°]", "Ni3": "3 As (1 at 2.38 and 2 at 2.51 Å), 2 Sn at 2.51 Å and 4 La at 3.27 Å", "Sn": "4 Ni at 2.51 Å, 4 As at 3.00 Å and 4 La at 3.38 Å", "As1": "4 Ni at 2.51 Å, 4 Sn at 3.00 Å and 4 La at 3.38 Å", "As2": "5 Ni (1 at 2.38 and 4 at 2.45 Å) and 4 La at 3.19 Å"}, "lowest_mixture_of_other_formulas": [{"formula": "LaNi5As3", "space_group": "Cmcm", "share_of_atoms": 0.45, "formation_energy_eV_per_atom": -0.63, "structure_is_by_analogy": true}, {"formula": "LaAs", "space_group": "Fm-3m", "share_of_atoms": 0.3, "formation_energy_eV_per_atom": -1.838, "structure_is_from": "the Materials Project"}, {"formula": "Ni3Sn2", "space_group": "Pnma", "share_of_atoms": 0.25, "formation_energy_eV_per_atom": -0.215, "structure_is_from": "the Materials Project"}], "energy_above_that_mixture_meV_per_atom": 71}, "structure": {"cell": {"a": 4.242, "c": 9.869}, "sites": [["La", "2g", 0, 0.5, 0.2337], ["Ni", "1a", 0, 0, 0], ["Ni", "1b", 0.5, 0.5, 0], ["Ni", "2g", 0, 0.5, 0.6355], ["Sn", "1c", 0.5, 0.5, 0.5], ["As", "1d", 0, 0, 0.5], ["As", "2g", 0, 0.5, 0.8766]], "relaxed_in": "r²SCAN", "before_relaxation": {"source": "a calculated one from the Alexandria database", "space_group": "P-4m2", "cell": {"a": 4.244, "c": 10.024}, "sites": [["La", "2g", 0, 0.5, 0.2336], ["Ni", "1a", 0, 0, 0], ["Ni", "1b", 0.5, 0.5, 0], ["Ni", "2g", 0, 0.5, 0.6378], ["Sn", "1c", 0.5, 0.5, 0.5], ["As", "1d", 0, 0, 0.5], ["As", "2g", 0, 0.5, 0.8756]]}}, "notes_on_the_results": {"notes": ["Through its 6 As, La shares faces with 2 La, edges with 2 La, 9 Ni and 2 Sn, and corners with 8 La (La–As–La 127 to 140°), 10 Ni and 4 Sn. Through their 4 As, Ni1 and Ni2 each share edges with 4 La and 4 Ni, and corners with 8 La and 8 Ni (Ni–As–Ni 120°). Through its 3 As, Ni3 shares edges with 5 La and 2 Sn, and corners with 2 La, 10 Ni (Ni–As–Ni 107 to 120°) and 4 Sn. Through its 4 As, Sn shares edges with 4 La, 4 Ni and 4 Sn, and corners with 8 La, 8 Ni and 4 Sn (Sn–As–Sn 180°).", "The formation energy is relative to double hcp La, ferromagnetic fcc Ni, grey Sn and black As (not its usual form).", "The LaNi₅As₃ in the mixture lies 20 meV per atom below a measured form, which is in space group Pnma (COD 7222508).", "No lower state came from starting with parallel or opposed spins."]}, "run_times": {"relaxation_and_ground_state": ["The learned potential PET-OMat, first guess at the structure, which DFT may not use (10 atoms): 10 s on 4 vCPUs (AMD EPYC).", "r²SCAN single point, 11 runs (10 atoms): from 15 s (196 k-points, light settings) to 56 s (196 k-points, spin-polarised, light settings) on 4 vCPUs (Intel Xeon), summing to 6.1 min.", "r²SCAN single point, 2 runs (20 atoms, spin-polarised, light settings): 20 s (98 k-points) and 44 s (128 k-points) on 16 vCPUs (Intel Xeon).", "r²SCAN relaxation (10 atoms, 256 k-points, 5 steps): 17 s on 16 vCPUs (Intel Xeon).", "r²SCAN single point with band energies (10 atoms, 256 k-points, bands at 126 k-points): 15 s on 16 vCPUs (Intel Xeon).", "r²SCAN single point with density of states (10 atoms, 147 k-points, 1,176-point k-mesh for the density of states): 38 s on 4 vCPUs (Intel Xeon).", "r²SCAN+SOC single point with density of states (10 atoms, 147 k-points, 1,176-point k-mesh for the density of states): 41 s on 16 vCPUs (Intel Xeon).", "Together these used 64 vCPU-minutes."]}}